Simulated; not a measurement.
{"formula": "Ag2HgGeTe4", "space_group": "I-42m", "property": "orbital make-up of the electronic states", "method": {"name": "r²SCAN+rVV10, with Löwdin's projections of the states", "program": "our DFT code", "known_error": "In our tests on 61 crystals, our DFT code and VASP agreed within 0.05 eV on a centre and 1 point on a share nine times in ten, but another choice of orbitals often changes a share by 10 to 60% of itself, and typically moves a centre by 0.1 eV, or by 0.3 for an early metal's d and 0.7 for a metal's p."}, "notes": ["Our DFT code projects the states on free atoms' orbitals, made orthogonal by Löwdin's method, and our own script averages over energy, so counts and shares are approximate.", "A shell's centre is the mean energy of the middle 80% of its filled states, over all its element's atoms, and its marks are the means around their 10% and 90% points. Its count includes its share of the bonds, so a formally empty shell has one too.", "Energies are from the Fermi level, and states are counted down to −12 eV, or −17 for Hg 5d, Ge 4s, Ge 4p, Te 5s and Te 5p. A shell may have gaps between its marks, so its centre is a mean and needn't be a level. Weight in a distant band can pull a mark far out, and the centre too.", "Densities of states are of both spins, and are converged to about 5%, except beside narrow peaks and in dips. Those at the Fermi level are averaged over about 0.1 eV, so beside a steep edge they take in its tail.", "The rest of the states lies in shells that aren't named, such as most elements' outer s, or in no orbital, as between the atoms. Most metals' empty p shells aren't projected on, so their neighbours' counts and shares take in part of that weight.", "These states are calculated without spin–orbit coupling, which would split Hg 5d and Te 5p.", "The remaining notes are on the crystal's structure and ground state.", "r²SCAN+rVV10 puts Cu's and Ag's filled d levels too high, so such a compound's gap is typically 0.6 to 1.1 eV too narrow, and can close."], "values": {"filled_shells": {"Ag 4d": {"electrons_per_atom": 9.9, "centre_eV": -4.18, "lower_mark_eV": -4.9, "upper_mark_eV": -2.5}, "Hg 5d": {"electrons_per_atom": 10.0, "centre_eV": -7.2, "lower_mark_eV": -7.4, "upper_mark_eV": -6.7}, "Ge 4s": {"electrons_per_atom": 1.4, "centre_eV": -9.73, "lower_mark_eV": -12.8, "upper_mark_eV": -6.0}, "Ge 4p": {"electrons_per_atom": 2.4, "centre_eV": null, "lower_mark_eV": null, "upper_mark_eV": -2.2}, "Te 5s": {"electrons_per_atom": 1.8, "centre_eV": -11.5, "lower_mark_eV": -12.7, "upper_mark_eV": -6.7}, "Te 5p": {"electrons_per_atom": 4.5, "centre_eV": -2.84, "lower_mark_eV": -5.7, "upper_mark_eV": -0.7}}, "states_at_the_fermi_level_per_eV_per_atom": 0.016, "mean_states_per_eV_per_atom_in_ranges_from_the_fermi_level": {"−1.5 to 0 eV": 0.52, "−0.3 to 0 eV": 0.12, "0 to 0.3 eV": 0.013, "0 to 1.5 eV": 0.19}, "shares_at_the_fermi_level_percent": {"Te 5p": 78, "Ag 4d": 15, "Hg 5d": 1, "Ge 4s": 1, "Ge 4p": 1, "Te 5s": 1, "the rest": 4}, "states_at_the_fermi_level_per_eV_per_atom_of_its_element": {"Ag 4d": 0.009, "Hg 5d": 0.002, "Ge 4s": 0.001, "Ge 4p": 0.001, "Te 5s": 0.0, "Te 5p": 0.025}}, "structure": {"cell": {"a": 6.333, "c": 12.622}, "sites": [["Ag", "4d", 0, 0.5, 0.25], ["Hg", "2a", 0, 0, 0], ["Ge", "2b", 0, 0, 0.5], ["Te", "8i", 0.2333, 0.2333, 0.3751]], "relaxed_in": "r²SCAN+rVV10", "starting_structure": "a calculated one from the Alexandria database"}, "ground_state": {"method": "r²SCAN+rVV10", "program": "our DFT code", "energy_above_hull_meV_per_atom": 12, "magnetic_order": "none"}, "notes_on_the_results": {"notes": ["Part of Ge 4p lies far down, among the s bands, which pull its lower mark down to −11.6 eV, and can pull its centre too, which comes out at −5.00 eV, so neither is given as a value.", "Within 1.5 eV of the Fermi level the density of states, per eV and atom and averaged over about 0.1 eV, is highest (0.79) at the lower end of that range. Within 1.5 eV of the Fermi level it is lowest (0.008) at +0.10 eV."]}, "run_times": {"this_property": ["Our DFT code, r²SCAN+rVV10 single point with density of states (8 atoms, 7×7×7 k-mesh, 12×12×12 k-mesh for the density of states): 28 s on 16 vCPUs (AMD EPYC)."]}}